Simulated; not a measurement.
{"formula": "Sb2S3", "space_group": "Pnma", "property": "surface energy and band edges", "of": {"face": "(2 0 1)", "terminations": ["half a plane of S, with S (out of SbS) at 0.45 Å, Sb (out of SbS) at 1.55 Å, Sb at 1.83 Å and S at 3.39 Å beneath it as cut", "2 Sb, with 2 S at 0.23 Å, 2 S at 0.38 Å, S (out of SbS) at 0.84 Å, Sb (out of SbS) at 1.94 Å, Sb at 2.22 Å, half a plane of S at 2.33 Å and 2 S at 2.48 Å beneath it as cut"]}, "method": {"name": "r²SCAN+rVV10 on a slab, with HSE06 for the band edges that are marked so", "program": "our DFT code", "known_error": "In our tests on ten faces, ionisation energies were on average 0.4 eV off in HSE06 and 0.8 in r²SCAN, and up to 1.1 and 1.7 too low (MgO), and seven faces' affinities 0.3 and 0.4 eV off on average, and up to 0.9 and 1.2; the surface energy is untested."}, "notes": ["Layers, chains or molecules can stay where the learned potential left them, with forces under the limit, so the outer atoms' moves are unsure.", "The cut isn't flat, but goes round some atoms.", "The cut breaks only long contacts, 4.1 Sb–S (3.16 Å) per nm², for the two new faces together.", "The slab's two sides differ, so its energy and stress are their means, and any pair of numbers is in the order of the terminations.", "The slab is bare and stoichiometric. A learned potential (PET-OMat) chose its cut and starting positions, from which r²SCAN+rVV10 relaxed it, with its middle held. A reconstruction may have been missed.", "The values leave out spin–orbit coupling.", "The remaining notes are on the crystal's structure and ground state.", "The gap in r²SCAN+rVV10 is typically 20 to 30% too narrow, by our tests."], "caution": "The crystal's structure or ground state is in some doubt; see the notes after the results.", "structure": {"cell": {"a": 11.479, "b": 3.842, "c": 11.214}, "sites": [["Sb", "4c", 0.0289, 0.25, 0.1732], ["Sb", "4c", 0.3526, 0.25, 0.965], ["S", "4c", 0.0496, 0.25, 0.6223], ["S", "4c", 0.2046, 0.25, 0.3091], ["S", "4c", 0.376, 0.25, 0.5608]], "relaxed_in": "r²SCAN+rVV10", "starting_structure": "a calculated one from the Materials Project", "slab": {"atoms": 80, "thickness_A": 20.4, "surface_cell": {"a": 3.84, "b": 25.2, "gamma": 90.0}}}, "values": {"mean_surface_energy_J_per_m2": 0.29, "ionisation_energy_eV": [5.9, 5.76], "electron_affinity_eV": [4.43, 4.29], "ionisation_energy_hse06_eV": [6.08, 5.96], "electron_affinity_hse06_eV": [4.26, 4.14], "mean_tensile_surface_stress_averaged_over_directions_N_per_m": 0.1, "outer_atoms_move_out_from_slab_middle_A": [{"S": -0.28}, {"Sb": -0.06}]}, "ground_state": {"method": "r²SCAN+rVV10", "program": "our DFT code", "energy_above_hull_meV_per_atom": 0, "magnetic_order": "none"}, "notes_on_the_results": {"notes": ["Another cut of this face gives 0.3 J/m².", "The remaining notes are on the crystal's structure and ground state.", "The crystal's relaxation began in space group Pmn2_1 with 20 atoms in the primitive cell, and ended within 0.03 Å of the higher symmetry of space group Pnma.", "Only estimates put some other structures of this formula higher, so one may still be lower. They rest partly on a stored DFT result in ABINIT's r²SCAN, shifted by a fit to the scale of our DFT code's r²SCAN+rVV10, and partly on a structure that a learned potential relaxed, and DFT didn't."]}, "run_times": {"this_property": ["The learned potential PET-OMat, first guess at the structure, which DFT may not use (20 atoms): 10 s on 4 vCPUs (Intel Xeon).", "The learned potential PET-OMat, screening and relaxations of candidate slabs, 4 runs: from 75 s (at most 128 atoms, 1 face) to 4.5 min (at most 200 atoms, 1 face) on 16 vCPUs, summing to 13 min.", "Our DFT code, r²SCAN+rVV10 relaxation in a fixed cell, 8 runs (cell with vacuum): from 2.9 min (20 atoms, 10 k-points, 5 steps) to 18 min (80 atoms, 5 k-points, 11 steps) on 16 vCPUs, summing to 56 min.", "Our DFT code, r²SCAN+rVV10 single point, 5 runs (20 atoms): from 42 s (30 k-points) to 96 s (12 k-points, cell with vacuum) on 4 vCPUs, summing to 5.2 min.", "Our DFT code, r²SCAN+rVV10 single point, 11 runs (cell with vacuum): from 36 s (40 atoms, 12 k-points) to 4.3 min (60 atoms, 4 k-points) on 16 vCPUs, summing to 19 min.", "Our DFT code, r²SCAN+rVV10 single point with band energies, 4 runs (cell with vacuum): from 2.5 min (60 atoms, 12 k-points, bands at 21 k-points) to 10 min (80 atoms, 6 k-points, bands at 15 k-points) on 16 vCPUs, summing to 21 min.", "Our DFT code, r²SCAN+rVV10 single point with band energies, 2 runs (20 atoms, bands at 1 k-point): 52 s (24 k-points) and 53 s (32 k-points) on 4 vCPUs (AMD EPYC).", "Our DFT code, HSE06 single point with band energies (20 atoms, 32 k-points, bands at 1 k-point): 65 s on 32 vCPUs (AMD EPYC).", "Our DFT code, HSE06 single point, 3 runs (cell with vacuum): from 2.5 min (20 atoms, 8 k-points) to 40 min (60 atoms, 4 k-points) on 16 vCPUs, summing to 63 min.", "Our DFT code, HSE06 single point (60 atoms, 4 k-points, cell with vacuum): 32 min on 32 vCPUs (AMD EPYC).", "Together these used 64 vCPU-hours.", "These runs were for 4 cuts of its faces together."]}}